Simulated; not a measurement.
{"formula": "Ba5Hf4S13", "space_group": "I4/mmm", "property": "phonon spectrum", "method": {"name": "harmonic phonons by finite displacements in r²SCAN+rVV10", "program": "Our DFT code for the forces and phonopy 4.13 for the interpolation, with our own scripts for the force constants and sums", "known_error": "In our tests of r²SCAN, 11 of 136 crystals with a measured structure had an imaginary mode, and in 7 crystals whose lowest mode was at 20i to 73i cm⁻¹, VASP's lay within 9 cm⁻¹ of it."}, "notes": ["The force constants are from frozen waves at 4 distinct wavevectors, on a superlattice that is at least 9 Å across.", "The LO–TO splitting is from Born charges and ε∞ found by perturbation theory in our DFT code with r²SCAN.", "The zone's boundary is listed only where a wave doubles the cell.", "The dispersion's lines are in the reciprocal axes of the conventional cell, and run from Γ up to the wave that doubles the primitive cell. A point with * is interpolated, which is least sure for the lowest branches, and can make a real mode imaginary. At ζ = 0 the longitudinal modes have their shift for that direction. On a superlattice under 10 Å across, a low mode with * can be off by half or more, as one was in our test of HfVGe.", "A negative frequency is an imaginary one.", "Wavevectors q are in the reciprocal axes of the conventional cell.", "The values leave out spin–orbit coupling."], "caution": "Some of these results are doubtful; see the notes after them.", "values": {"has_imaginary_modes": true, "most_imaginary_frequency_cm-1": -88, "most_imaginary_at": "q = (1/2, 1/2, 0)", "highest_frequency_cm-1": 473, "optical_frequencies_at_gamma_cm-1": [26, 26, 30, 30, 39, 39, 46, 46, 55, 55, 55, 55, 59, 63, 66, 66, 67, 67, 77, 80, 83, 83, 87, 90, 90, 91, 91, 101, 103, 103, 108, 112, 112, 118, 118, 120, 120, 120, 124, 124, 124, 134, 134, 141, 141, 142, 142, 201, 202, 207, 310, 345, 348, 348, 348, 348, 350, 350, 351, 351, 392, 413, 422], "frequencies_at_zone_boundary_cm-1": {"q = (1/2, 1/2, 0)": [-88, -82, -80, -79, -45, -34, -17, -17, 42, 49, 53, 53, 53, 53, 53, 55, 56, 58, 59, 62, 68, 71, 78, 78, 92, 93, 97, 105, 113, 120, 126, 126, 152, 163, 164, 172, 172, 172, 172, 180, 180, 182, 182, 191, 191, 200, 200, 203, 204, 206, 212, 221, 221, 302, 302, 315, 319, 326, 328, 333, 338, 342, 459, 460, 467, 473], "q = (1/2, 0, 1/2)": [-66, 14, 46, 47, 48, 48, 50, 51, 53, 54, 56, 56, 57, 58, 58, 58, 60, 60, 72, 81, 83, 83, 92, 96, 103, 104, 110, 114, 120, 120, 125, 129, 130, 134, 136, 144, 145, 146, 146, 147, 148, 162, 163, 163, 166, 174, 179, 183, 200, 200, 210, 216, 217, 309, 310, 330, 334, 338, 345, 345, 348, 349, 437, 438, 446, 452], "q = (0, 0, 1)": [14, 14, 19, 19, 34, 34, 34, 37, 37, 40, 46, 46, 55, 55, 56, 56, 62, 66, 66, 67, 67, 75, 80, 84, 84, 90, 90, 94, 94, 94, 94, 101, 104, 106, 108, 116, 116, 118, 118, 122, 122, 124, 129, 131, 131, 140, 142, 143, 143, 197, 201, 204, 206, 345, 348, 348, 348, 348, 350, 350, 351, 351, 367, 410, 413, 422]}, "dispersion_cm-1": {"(ζ, 0, 0)": {"ζ = 0": [0, 0, 0, 26, 26, 30, 31, 39, 39, 46, 46, 55, 55, 55, 56, 59, 63, 66, 66, 67, 67, 77, 80, 83, 87, 90, 90, 91, 91, 101, 103, 103, 108, 112, 112, 112, 118, 120, 120, 120, 123, 124, 124, 134, 134, 141, 141, 142, 142, 201, 201, 202, 207, 310, 345, 348, 348, 348, 349, 350, 350, 351, 392, 413, 421, 422], "ζ = 1/2*": [-66, 14, 46, 47, 48, 48, 50, 51, 53, 54, 55, 56, 57, 57, 58, 58, 60, 60, 72, 80, 82, 84, 91, 96, 104, 104, 107, 117, 120, 120, 124, 129, 130, 134, 136, 144, 145, 146, 146, 147, 148, 162, 163, 163, 166, 173, 179, 183, 200, 200, 210, 216, 217, 309, 310, 330, 334, 338, 345, 345, 348, 349, 437, 438, 446, 452], "ζ = 1": [14, 14, 19, 19, 34, 34, 34, 37, 37, 40, 46, 46, 55, 55, 56, 56, 62, 66, 66, 67, 67, 75, 80, 84, 84, 90, 90, 94, 94, 94, 94, 101, 104, 106, 108, 116, 116, 118, 118, 122, 122, 124, 129, 131, 131, 140, 142, 143, 143, 197, 201, 204, 206, 345, 348, 348, 348, 348, 350, 350, 351, 351, 367, 410, 413, 422]}, "(ζ, ζ, 0)": {"ζ = 0": [0, 0, 0, 26, 26, 30, 31, 39, 39, 46, 46, 55, 55, 55, 56, 59, 63, 66, 66, 67, 67, 77, 80, 83, 87, 90, 90, 91, 91, 101, 103, 103, 108, 112, 112, 112, 118, 120, 120, 120, 123, 124, 124, 134, 134, 141, 141, 142, 142, 201, 201, 202, 207, 310, 345, 348, 348, 348, 349, 350, 350, 351, 392, 413, 421, 422], "ζ = 1/4*": [38, 42, 45, 47, 48, 49, 49, 52, 52, 52, 54, 56, 56, 61, 64, 65, 66, 70, 74, 74, 77, 84, 88, 89, 96, 96, 97, 100, 104, 105, 112, 125, 126, 127, 129, 133, 134, 135, 135, 145, 148, 149, 151, 166, 174, 177, 183, 189, 190, 204, 209, 212, 214, 298, 319, 330, 333, 337, 342, 343, 345, 347, 438, 438, 447, 452], "ζ = 1/2": [-88, -82, -80, -79, -45, -34, -17, -17, 42, 49, 53, 53, 53, 53, 53, 55, 56, 58, 59, 62, 68, 71, 78, 78, 92, 93, 97, 105, 113, 120, 126, 126, 152, 163, 164, 172, 172, 172, 172, 180, 180, 182, 182, 191, 191, 200, 200, 203, 204, 206, 212, 221, 221, 302, 302, 315, 319, 326, 328, 333, 338, 342, 459, 460, 467, 473]}, "(0, 0, ζ)": {"ζ = 0": [0, 0, 0, 26, 26, 30, 30, 39, 39, 46, 46, 55, 55, 55, 55, 59, 63, 66, 66, 67, 67, 78, 80, 83, 83, 87, 90, 90, 91, 91, 101, 103, 103, 108, 112, 112, 118, 118, 120, 120, 122, 123, 124, 134, 134, 141, 141, 142, 142, 197, 201, 204, 207, 345, 348, 348, 348, 348, 350, 350, 351, 351, 368, 410, 413, 423], "ζ = 1/2*": [8, 8, 19, 23, 23, 32, 32, 38, 38, 46, 46, 52, 55, 55, 55, 55, 64, 66, 66, 67, 67, 73, 82, 84, 84, 90, 90, 92, 92, 94, 99, 99, 101, 108, 115, 115, 115, 118, 118, 121, 121, 124, 128, 133, 133, 140, 141, 143, 143, 197, 201, 204, 207, 345, 348, 348, 348, 348, 350, 350, 351, 351, 367, 410, 413, 423], "ζ = 1": [14, 14, 19, 19, 34, 34, 34, 37, 37, 40, 46, 46, 55, 55, 56, 56, 62, 66, 66, 67, 67, 75, 80, 84, 84, 90, 90, 94, 94, 94, 94, 101, 104, 106, 108, 116, 116, 118, 118, 122, 122, 124, 129, 131, 131, 140, 142, 143, 143, 197, 201, 204, 206, 345, 348, 348, 348, 348, 350, 350, 351, 351, 367, 410, 413, 422]}}, "density_of_states": {"bin_width_cm-1": 25, "percent_of_modes": [1, 9, 17, 12, 11, 9, 8, 5, 7, 0, 0, 0, 3, 10, 0, 0, 1, 4, 2], "percent_imaginary": 2.3}, "mean_frequency_cm-1": null, "zero_point_energy_meV_per_atom": null, "vibrational_entropy_J_per_K_mol_atoms": null, "isochoric_heat_capacity_J_per_K_mol_atoms": null}, "structure": {"cell": {"a": 4.965, "c": 45.407}, "sites": [["Ba", "2a", 0, 0, 0], ["Ba", "4e", 0, 0, 0.1072], ["Ba", "4e", 0, 0, 0.211], ["Hf", "4e", 0, 0, 0.3339], ["Hf", "4e", 0, 0, 0.4449], ["S", "2b", 0, 0, 0.5], ["S", "4e", 0, 0, 0.2792], ["S", "4e", 0, 0, 0.3903], ["S", "8g", 0, 0.5, 0.0546], ["S", "8g", 0, 0.5, 0.1632]], "relaxed_in": "r²SCAN+rVV10", "starting_structure": "a calculated one from the Materials Project"}, "ground_state": {"method": "r²SCAN+rVV10", "program": "our DFT code", "energy_above_hull_meV_per_atom": 14, "magnetic_order": "none"}, "notes_on_the_results": {"notes": ["There are imaginary modes at 2 of the 4 wavevectors that were calculated. The lowest calculated mode is 88i cm⁻¹ at q = (1/2, 1/2, 0). It has 100% of its kinetic energy on S, and moves the atoms mostly perpendicular to c. S moves furthest. So the crystal would distort at 0 K, unless zero-point motion prevents it. Heat can make such a structure stable, which harmonic phonons can't show.", "The optical frequencies at Γ are without the shift of the longitudinal modes, which takes none above the highest.", "The sums over the modes don't count as values, since they need every mode to be real. With every imaginary mode, which is 2.3% of all, taken as a real one of the same size, the sums over the zone give a mean frequency of 159 cm⁻¹, a zero-point energy of 29.5 meV per atom, and at 298 K an entropy of 38.9 and a heat capacity of 23.3 J/(K·mol of atoms). The lowest gap in the spectrum runs from 221 to 298 cm⁻¹.", "The remaining notes are on the crystal's structure and ground state.", "At its size, the gap in r²SCAN+rVV10 is typically 20 to 40% too narrow, by our tests, and can be under half the real one."]}, "run_times": {"this_property": ["Our DFT code, r²SCAN+rVV10 single point, 65 runs: from 23 s to 4.7 min (both of those: 22 atoms, 200 k-points) on 16 vCPUs (AMD EPYC), summing to 2.7 h.", "Our DFT code, r²SCAN DFPT permittivity and Born charges with their ground state (22 atoms, 49 k-points, 121-point k-mesh for the density and further k-points of its own for the field's response): 3.0 min on 16 vCPUs (AMD EPYC).", "phonopy, phonon spectrum and thermal properties from given force constants (22 atoms): 8 s on 4 vCPUs (Intel Xeon).", "phonopy, phonon density of states from given force constants (22 atoms): 2 s on 4 vCPUs (Intel Xeon).", "phonopy, phonon dispersion from given force constants (22 atoms): 2 s on 4 vCPUs (Intel Xeon).", "Together these used 44 vCPU-hours."]}}